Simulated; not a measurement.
{"formula": "Ba3Lu4O9", "space_group": "R32", "property": "point defect", "of": {"defect": "O vacancy", "site_is_one_of": [["O", "9d", 0.5498, 0, 0], ["O", "18f", 0.0121, 0.4611, 0.4436]]}, "method": {"name": "DD-RSH-CAM supercell at one k-point, with the atoms held where r²SCAN left them after a search in PBEsol, and corrected for its size", "program": "VASP 6.6.1, with our DFT code for the band gap and the permittivities, and pydefect 0.10.1 for the correction", "known_error": "Seven anion vacancies' levels were 0.2 eV from measured ones on average."}, "notes": ["Charges from +2 to 0 were calculated, in a supercell of 64 atoms whose images lie 10.8 Å apart. There, at one mean-value k-point, away from Γ, VASP relaxed eight defect structures with PBEsol, and then, with r²SCAN, the best at each charge that the defect held. A relaxation stops, often at its first step in the second functional, once it is predicted to gain under 4 meV more in the first or 8 meV in the second, and that gain is counted. One that runs out of steps may have up to 50 meV left. The size correction (after Kumagai and Oba) uses a static permittivity of 21 to 58 by axis.", "In our tests on nine oxides of Zn, Cd or main-group metals, DD-RSH-CAM's gap was always wider than the measured one, by 0.7 eV on average. So this gap may be too wide, and levels may lie nearer one edge or both than is given.", "The remaining notes are on the crystal's structure and ground state.", "The gap in r²SCAN is typically 20 to 30% too narrow, by our tests."], "caution": "Some of these results are doubtful; see the notes after them.", "structure": {"cell": {"a": 5.999, "c": 24.889}, "sites": [["Ba", "3a", 0, 0, 0], ["Ba", "6c", 0, 0, 0.4183], ["Lu", "6c", 0, 0, 0.157], ["Lu", "6c", 0, 0, 0.2819], ["O", "9d", 0.5498, 0, 0], ["O", "18f", 0.0121, 0.4611, 0.4436]], "relaxed_in": "r²SCAN", "starting_structure": "a calculated one from the Open Quantum Materials Database"}, "values": {"host_band_gap_eV": 5.98, "stable_charges": [2, 1, 0], "further_charges_may_be_stable": true, "transition_levels": [{"charges": "+2/+1", "above_valence_band_eV": 3.8, "below_conduction_band_eV": 2.18}, {"charges": "+1/0", "above_valence_band_eV": 4.82, "below_conduction_band_eV": 1.16}]}, "ground_state": {"method": "r²SCAN", "program": "our DFT code", "energy_above_hull_meV_per_atom": 8, "magnetic_order": "none"}, "notes_on_the_results": {"notes": ["The perfect crystal gains by a distortion that a defect or a carrier set off in another calculation, so it is probably unstable at 0 K, and these numbers are for the undistorted form.", "From another starting structure this defect rearranged the whole cell, so a lower form exists, its energies are upper limits, and its levels may be wrong.", "VASP then ran DD-RSH-CAM on three of the defect's structures and on the perfect cell, with the atoms held. Those are the states that were stable in r²SCAN or might become so, and the hybrid hasn't tested any other charge. The valence-band top is the perfect cell's highest level, moved by r²SCAN's step from its k-point to the true top, and the gap of 6.0 eV is DD-RSH-CAM's by our DFT code. DD-RSH-CAM's share of exact exchange falls from 100% at short range to 25% at long range, which is the inverse of the crystal's electronic permittivity, and is half way between at 0.3 Å.", "As the Fermi level rises through the gap, the defect's charge goes from +2 to +1, then 0. (+2/+1) lies 3.80 eV above the valence-band top and 2.18 eV below the conduction-band bottom. (+1/0) lies 4.82 eV above the valence-band top and 1.16 eV below the conduction-band bottom. No negative state was found to be stable in the gap.", "Counting from the valence-band top, the study from r²SCAN's energies, in HSE06's gap of 4.7 eV, has (+2/+1) at 2.97 eV; (+1/0) at 3.88 eV. That puts (+2/+1) 1.73 eV and (+1/0) 0.81 eV below HSE06's conduction-band bottom.", "At a charge of +2, its 2 nearest Lu (at first 2.17 Å away) move about 0.15 Å outwards. At a charge of +1, with one unpaired electron and 69% of the atoms' spin on two Lu and three Ba, its 2 nearest Lu (at first 2.17 Å away) move about 0.05 Å outwards. At a charge of 0, its 2 nearest Lu (at first 2.17 Å away) move by under 0.05 Å on average.", "It didn't settle on every site, so a lower one may have been missed. No run was made at a negative charge, since the search stops where PBEsol shows no level of the defect's own for more electrons, so such a state isn't ruled out.", "The remaining notes are on the crystal's structure and ground state.", "The crystal lies 8 meV per atom above another structure of this formula, one from the Materials Project in space group R3."]}, "run_times": {"this_property": ["Our DFT code, r²SCAN DFPT permittivity and Born charges with their ground state (16 atoms, 49 k-points, further k-points of its own for the field's response): 19 s on 16 vCPUs (AMD EPYC).", "Our DFT code, RPA@r²SCAN dielectric matrix at one q-point with its ground state (16 atoms, 4 k-points, 1,079 empty bands, 150 eV screening cutoff): 21 s on 16 vCPUs (AMD EPYC).", "Our DFT code, DD-RSH-CAM single point (16 atoms, 25 k-points): 43 s on 16 vCPUs (AMD EPYC).", "Our DFT code, DD-RSH-CAM's screened stand-in single point with band energies (16 atoms, 25 k-points, bands at 4 k-points): 1.8 min on 16 vCPUs (AMD EPYC).", "Our DFT code, r²SCAN single point (16 atoms, 49 k-points): 8 s on 4 vCPUs (AMD EPYC).", "Our DFT code, HSE06 single point with band energies (16 atoms, 25 k-points, bands at 4 k-points): 2.3 min on 16 vCPUs (Intel Xeon).", "Our DFT code, r²SCAN single point with band energies (16 atoms, 108 k-points, bands at 4 k-points): 12 s on 4 vCPUs (AMD EPYC).", "Our DFT code, r²SCAN DFPT Γ-point phonons, permittivity and Born charges with their ground state (16 atoms, 49 k-points, further k-points of its own for the field's response): 56 s on 16 vCPUs (AMD EPYC).", "pydefect, finite-size charge corrections, 9 runs: 2 to 3 s each on 4 vCPUs, summing to 22 s.", "Its runs, timed or not, include those on the perfect crystal, and the semilocal search for the defect's structures."]}}